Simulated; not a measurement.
{"title": "Ga(CH₃)₃(g) → Ga(CH₃)₂* + CH₃*, at two bonded surface atoms (bare In and bare N) on GaN(10-10)", "sort": "dissociative adsorption", "process": "epitaxy on GaN from the vapour, or its doping, pretreatment or contamination", "equation": "Ga(CH₃)₃(g) → Ga(CH₃)₂* + CH₃*", "surface": "GaN(10-10): the unreconstructed m-plane. It is clean. The site is two bonded surface atoms (In and N), which are bare. In the equation, * marks a group on the surface.", "molecules": ["trimethylgallium"], "series": [{"series": "dissociative adsorption, as the site's atoms change (reaction: Ga(CH₃)₃(g) → Ga(CH₃)₂* + CH₃*; crystal: GaN; face: (10-10); cover of the other sites: none; site: two bonded surface atoms)", "what_changes": "the site's atoms", "here": "at two bonded surface atoms (bare In and bare N)"}, {"series": "dissociative adsorption, as the reaction changes (crystal: GaN; face: (10-10); cover of the other sites: none; at two bonded surface atoms (bare In and bare N))", "what_changes": "the reaction", "here": "Ga(CH₃)₃(g) → Ga(CH₃)₂* + CH₃*"}], "method": {"slab": "The slab has 6 atomic layers, and was built at the bulk's r²SCAN+rVV10 lattice constants. Its lowest two layers are held, as is the underside's ending of H. The top's reconstruction and cover were chosen, and weren't tested against others. For this record DFT relaxed all but the 48 held atoms of the slab's 112 (Ga₄₇InN₄₈H₁₆), in a periodic cell of 12.71 by 10.35 Å at 90° (1.32 nm²) that is 25 Å high.", "dft": "Plane-wave PAW DFT in our DFT code, with a cutoff of 510 eV (around which the plane waves fade out), a 2×2 mesh of k-points shifted from Γ by 0.5 and 0.5 of a step, Gaussian smearing of 0.02 eV and a dipole correction. Each gas is one molecule in a box, at the same cutoff. Structures were converged on r²SCAN+rVV10's own forces, to 0.03 eV/Å unless a doubt says otherwise, by our optimiser, in which a learned potential only chooses the next point. Each energy is then a single point with a search for lower electronic states, magnetic ones included. The values in HSE06-D3(BJ), rev-vdW-DF2, RPBE and ωB97M-V are such single points on r²SCAN+rVV10's structures, and not those methods' own minima or saddles. RPBE has no dispersion term, so can put a state that dispersion binds, as it does a large adsorbed molecule, far too high.", "search": "Paths were searched with the potential PET-MAD (PET-MAD-S 1.6, learned from r²SCAN without spin), with D3(BJ) added. From 2 choices of reacting atoms it relaxed 98 poses with the bonds half made, tried to climb from 17 of them to saddles, and drove the bonds from 10 other starts, and found 5 paths, repeats included. The choices were of these sorts: Ga(CH₃)₂ goes to the In atom and CH₃ to the N atom; Ga(CH₃)₂ goes to the N atom and CH₃ to the In atom. One of the lowest paths was then tried in DFT. A lower path, or another reaction altogether, may exist. Any barrier between the gas and the path's start wasn't searched for in DFT.", "zero_point_terms": "They are harmonic, from the vibrations of 19 atoms at and around the reacting bonds, with all the others held. Each is for r²SCAN+rVV10's own states, and needn't suit a method whose value is between others."}, "known_errors": ["This sort of step missed our check against measurements. Against 3 measured activation energies of hydrides' and HCl's sticking on Si(001) and Ge(001), with zero-point terms added and the lowest of our mechanisms for each, r²SCAN+rVV10 was off by 0.33 eV on average (98% of their mean size), and too low in each. On the same structures the error was 0.26 eV (77%) in HSE06-D3(BJ), 0.21 eV (62%) in rev-vdW-DF2, 0.19 eV (57%) in RPBE. An apparent activation energy of sticking is only a rough measure of the saddle's energy from the gas.", "In 94 random steps of this kind, a second search with two to four times the tries found a path more than 0.1 eV lower, or one with no barrier, in 6, where barriers averaged 1.0 eV. Six slower ones hadn't ended, and neither search can find a mechanism that wasn't among its routes.", "On our structures, mostly of non-metals, VASP's single points repeated 133 of r²SCAN+rVV10's barriers to 0.008 eV on average (1% of their mean size), and 159 reaction energies to 0.012 eV (1%). A finer k-mesh moved such values by under 0.01 eV on average (under 1%), and by 0.17 eV at most.", "Energies are electronic ones, extrapolated to no smearing, with no zero-point, thermal or entropy terms and no spin–orbit coupling. They hold for this slab and coverage, and the slab's size wasn't varied for this case."], "reacting_bonds": {"site_and_mechanism": "Ga(CH₃)₂ goes to the N atom and CH₃ to the In atom", "bonds_to_form": ["Ga113–N6", "C114–In2"], "bonds_to_break": ["Ga113–C114"]}, "outcome": "No barrier was found along this path. DFT followed it downhill to the reacted state. It starts 0.40 eV below the reactants apart, with the gas's nearest atom 3.1 Å from one of the surface's. The gas can also stay whole, as the adsorbed complex, and the barrier from that is unknown.", "values": [{"quantity": "barrier from the path's start to its end", "definition": "No saddle was found, in r²SCAN+rVV10. The other methods didn't test that.", "eV": {"r²SCAN+rVV10": 0.0}}, {"quantity": "adsorption energy", "definition": "The energy of the adsorbed complex less that of the reactants apart. It's negative where the gas binds, before it reacts. Only places near the reacting sites were searched.", "eV": {"r²SCAN+rVV10": -1.95, "HSE06-D3(BJ)": -2.06, "rev-vdW-DF2": -1.56, "RPBE": -0.34, "ωB97M-V": -2.03}, "agreement": "The slab's 4 methods with dispersion agree on the sign, and span 0.50 eV, or 26% of r²SCAN+rVV10's value. RPBE, without dispersion, has the same sign as r²SCAN+rVV10.", "zero_point_term_to_add_eV": {"r²SCAN+rVV10": 0.05}}, {"quantity": "reaction energy", "definition": "The energy of the path's end less that of the reactants apart. It's negative where the step releases energy. The product is the minimum in which this path ends, and may not be the lowest.", "eV": {"r²SCAN+rVV10": -2.84, "HSE06-D3(BJ)": -3.01, "rev-vdW-DF2": -2.53, "RPBE": -1.53, "ωB97M-V": -3.0}, "agreement": "The slab's 4 methods with dispersion agree on the sign, and span 0.48 eV, or 17% of r²SCAN+rVV10's value. RPBE, without dispersion, has the same sign as r²SCAN+rVV10.", "zero_point_term_to_add_eV": {"r²SCAN+rVV10": 0.07}}, {"quantity": "reaction energy to the lowest product found", "definition": "The same equation's energy, to the lowest product of a separate search over sites and conformers, which a learned potential proposed and DFT relaxed. No path to that product was calculated. This case's series take this value. Its route or site, before it relaxed: Ga(CH₃)₂ goes to the In atom and CH₃ to the N atom. In it In2 is bonded to N6, N22, N23 and Ga113; N6 is bonded to C114, Ga26, Ga27 and In2; Ga113 is bonded to C122, C118, N14 and In2; C114 is bonded to H115, H117, H116 and N6.", "eV": {"r²SCAN+rVV10": -3.11, "HSE06-D3(BJ)": -3.33, "rev-vdW-DF2": -2.96, "RPBE": -1.81, "ωB97M-V": -3.2}, "agreement": "The slab's 4 methods with dispersion agree on the sign, and span 0.37 eV, or 12% of r²SCAN+rVV10's value. RPBE, without dispersion, has the same sign as r²SCAN+rVV10."}], "states": {"about": "All of these are r²SCAN+rVV10's, unless a key names another method. An atom's number is its place in the cell, and a bonded neighbour is any atom within about 1.3 times the sum of the covalent radii, which at a saddle can be a mere contact. Energies count from the surface before the step, with any arriving gas far away. A slab's gap and edges are those of the whole thin slab at its k-points, surface states and underside included, so they aren't the material's own. Those points omit Γ, so they can overstate even the slab's gap, and serve only to compare states. Where a molecule has no bound empty level, its LUMO is a state of its box. The dipole is the whole cell's, and is positive where its positive end is on top.", "in_order": [{"state": "the surface before the step", "is": "a minimum", "bonded_neighbours_Å": {"In2": "N6 2.03, N22 2.11, N23 2.11", "N6": "Ga26 1.89, Ga27 1.89, In2 2.03"}, "bader_charges_e": {"In2": 1.47, "N6": -1.52}, "gap_eV": {"r²SCAN+rVV10": 2.19, "HSE06-D3(BJ)": 2.96}, "band_edges_from_the_vacuum_eV": {"r²SCAN+rVV10": {"highest_filled": -5.82, "lowest_empty": -3.63}, "HSE06-D3(BJ)": {"highest_filled": -6.2, "lowest_empty": -3.24}}, "dipole_e_Å": 0.23}, {"state": "the arriving gas", "is": "a molecule of GaC₃H₉", "lengths_Å": {"Ga113–C114": 1.96}, "bonded_neighbours_Å": {"Ga113": "C118 1.96, C114 1.96, C122 1.96", "C114": "H116 1.09, H117 1.09, H115 1.09, Ga113 1.96"}, "bader_charges_e": {"Ga113": 1.31, "C114": -0.41}, "homo_lumo_gap_eV": {"r²SCAN+rVV10": 5.45, "HSE06-D3(BJ)": 6.18}}, {"state": "the adsorbed complex", "is": "a minimum off the path, the lowest that was found with the gas whole, which may lie at another site", "energy_eV": -1.95, "lengths_Å": {"Ga113–C114": 2.02, "Ga113–N6": 2.04, "C114–In2": 2.82}, "bonded_neighbours_Å": {"In2": "N6 2.08, N22 2.10, N23 2.10", "N6": "Ga27 1.91, Ga26 1.91, Ga113 2.04, In2 2.08", "Ga113": "C122 2.01, C118 2.01, C114 2.02, N6 2.04", "C114": "H115 1.09, H116 1.11, H117 1.11, Ga113 2.02"}, "bader_charges_e": {"In2": 1.57, "N6": -1.61, "Ga113": 1.38, "C114": -0.39, "sum over the atoms from the gas": -0.08}, "gap_eV": {"r²SCAN+rVV10": 2.35, "HSE06-D3(BJ)": 3.13}, "dipole_e_Å": 0.23}, {"state": "the path's start", "is": "no minimum, but the point from which DFT's free relaxation began, as the potential's search placed it", "energy_eV": -0.4, "lengths_Å": {"Ga113–N6": 3.82, "C114–In2": 4.21, "Ga113–C114": 1.97}}, {"state": "the path's end", "is": "a minimum", "energy_eV": -2.84, "lengths_Å": {"Ga113–N6": 1.9, "C114–In2": 2.16, "Ga113–C114": 3.48}, "bonded_neighbours_Å": {"In2": "C114 2.16, N22 2.17, N23 2.17, N6 2.21", "N6": "Ga113 1.90, Ga27 1.93, Ga26 1.93, In2 2.21", "Ga113": "N6 1.90, C118 1.95, C122 1.97", "C114": "H116 1.09, H115 1.09, H117 1.09, In2 2.16"}, "bader_charges_e": {"In2": 1.49, "N6": -1.65, "Ga113": 1.36, "C114": -0.38, "sum over the atoms from the gas": 0.2}, "gap_eV": {"r²SCAN+rVV10": 2.67, "HSE06-D3(BJ)": 3.48}, "dipole_e_Å": 0.4}]}, "structures": {"about": "Positions in Å of the reacting groups and the atoms that hold them, with the vacuum along +z. The slab is periodic in its plane, so two bonded atoms may be printed a cell apart. The minima and saddles are r²SCAN+rVV10's.", "the path's start": "In2 4.76 2.68 13.99; N6 4.76 4.72 14.05; N22 3.09 1.88 12.99; N23 6.43 1.88 12.99; Ga26 3.17 5.16 13.11; Ga27 6.35 5.16 13.11; Ga113 4.45 4.30 17.84; C114 6.05 3.15 17.97; H115 6.25 3.02 19.04; H116 5.92 2.15 17.55; H117 6.94 3.61 17.54; C118 2.69 3.48 17.59; H119 2.22 3.42 18.58; H120 2.03 4.08 16.96; H121 2.73 2.46 17.20; C122 4.59 6.20 18.27; H123 3.77 6.52 18.92; H124 5.53 6.45 18.76; H125 4.52 6.80 17.36", "the path's end": "In2 4.77 2.48 14.30; N6 4.77 4.67 14.01; N22 3.14 1.91 13.00; N23 6.40 1.91 12.98; Ga26 3.16 5.13 13.05; Ga27 6.36 5.14 13.05; Ga113 4.74 5.39 15.77; C114 5.02 1.98 16.39; H115 4.07 2.04 16.93; H116 5.39 0.95 16.43; H117 5.74 2.64 16.86; C118 3.18 5.09 16.90; H119 3.49 4.87 17.92; H120 2.59 6.01 16.93; H121 2.53 4.31 16.52; C122 6.27 6.49 16.31; H123 6.40 6.43 17.39; H124 7.17 6.12 15.82; H125 6.14 7.56 16.08"}, "run_times": ["relaxations with the learned potential PET-MAD and D3(BJ) (112 atoms): 49 s on 8 vCPUs (AMD EPYC).", "search for the step's paths with the learned potential PET-MAD and D3(BJ) (125 atoms): 3,485 s on 16 vCPUs (AMD EPYC).", "r²SCAN+rVV10 relaxation in our DFT code, with the learned potential PET-MAD choosing the steps, 5 runs (112 to 125 atoms): 82 to 234 s each on 16 vCPUs (AMD EPYC, Intel Xeon).", "r²SCAN+rVV10 single point in our DFT code, with a search for lower electronic states, 7 runs (112 to 125 atoms): 115 to 344 s each on 16 vCPUs (AMD EPYC, AMD EPYC 9755, Intel Xeon, Intel Xeon Platinum 8259CL).", "r²SCAN+rVV10 relaxation of a molecule in our DFT code, with the learned potential PET-MAD choosing the steps (13 atoms): 19 s on 8 vCPUs (AMD EPYC).", "r²SCAN+rVV10 single point of a molecule in our DFT code, with a search for lower electronic states (13 atoms): 30 s on 8 vCPUs (AMD EPYC).", "r²SCAN+rVV10 search for saddles and their ends in our DFT code, with the learned potential PET-MAD choosing the steps (125 atoms): 361 s on 16 vCPUs (AMD EPYC).", "search for the lowest product with the learned potential PET-MAD and D3(BJ) (125 atoms): 403 s on 16 vCPUs (Intel Xeon).", "rev-vdW-DF2 single point in our DFT code, with a search for lower electronic states, 2 runs (112 to 125 atoms): 90 to 249 s each on 16 vCPUs (AMD EPYC, Intel Xeon Platinum 8259CL).", "RPBE single point in our DFT code, with a search for lower electronic states, 2 runs (112 to 125 atoms): 86 to 195 s each on 16 vCPUs (AMD EPYC, Intel Xeon Platinum 8259CL).", "HSE06-D3(BJ) single point in our DFT code, with a search for lower electronic states, 2 runs (112 to 125 atoms): 28 to 34 s each on one H100.", "ωB97M-V single point in our DFT code, with a search for lower electronic states (125 atoms): 74 s on one H100.", "rev-vdW-DF2 single point of a molecule in our DFT code, with a search for lower electronic states (13 atoms): 15 s on 8 vCPUs (AMD EPYC).", "RPBE single point of a molecule in our DFT code, with a search for lower electronic states (13 atoms): 14 s on 8 vCPUs (AMD EPYC).", "HSE06-D3(BJ) single point of a molecule in our DFT code, with a search for lower electronic states (13 atoms): 25 s on 8 vCPUs (AMD EPYC).", "ωB97M-V single point of a molecule in our DFT code, with a search for lower electronic states (13 atoms): 55 s on 8 vCPUs (AMD EPYC).", "ωB97M-V single point in our DFT code, with a search for lower electronic states (112 atoms): 6,633 s on 16 vCPUs (Intel Xeon).", "rev-vdW-DF2 single points on 2 structures in our DFT code, with a search for lower electronic states (125 atoms): 151 s on 16 vCPUs (AMD EPYC).", "RPBE single points on 2 structures in our DFT code, with a search for lower electronic states (125 atoms): 209 s on 16 vCPUs (Intel Xeon).", "HSE06-D3(BJ) single points on 2 structures in our DFT code, with a search for lower electronic states (125 atoms): 2,207 s on 16 vCPUs (AMD EPYC).", "ωB97M-V single points on 2 structures in our DFT code, with a search for lower electronic states (125 atoms): 6,405 s on 16 vCPUs (AMD EPYC).", "r²SCAN+rVV10 force constants by finite differences in our DFT code, 3 runs (112 to 125 atoms): 439 to 1,859 s each on 16 vCPUs (AMD EPYC).", "r²SCAN+rVV10 force constants by finite differences in our DFT code (13 atoms): 217 s on 8 vCPUs (AMD EPYC)."]}